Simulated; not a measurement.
{"formula": "NaPuVBr6", "space_group": "P-31c", "property": "Bader charges", "method": {"name": "r²SCAN+U (U = 1 eV on Pu and 1 eV on V), with Bader's analysis of the density", "program": "our DFT code", "known_error": "In our tests on over 100 crystals, our DFT code's and VASP's mean charges of an element differed by 0.01 e in the median, and by about 0.3 e at most, in perchlorates, where our DFT code's match a calculation with all the electrons."}, "notes": ["A Bader charge is not an oxidation state: in a salt it's usually smaller, and in an alloy it also counts how the atoms share the space.", "Our own script averages the atoms' charges, and gives any maximum of the density on a bond between two like atoms of a non-metal or metalloid to those atoms.", "The values leave out spin–orbit coupling.", "The remaining notes are on the crystal's structure and ground state.", "In our tests on five chlorides and bromides, the gap in r²SCAN with a U was up to 1.5 eV too narrow.", "r²SCAN+U can choose the wrong magnetic order, or give one to a crystal that really has none."], "caution": "The crystal's structure or ground state is in some doubt; see the notes after the results.", "structure": {"cell": {"a": 7.063, "c": 13.06}, "sites": [["Na", "2b", 0, 0, 0], ["Pu", "2c", "1/3", "2/3", 0.25], ["V", "2d", "2/3", "1/3", 0.25], ["Br", "12i", 0.0241, 0.3628, 0.6303]], "relaxed_in": "r²SCAN+U (U = 1 eV on Pu and 1 eV on V)", "starting_structure": "a calculated one from the Alexandria database"}, "values": {"mean_charges_e": {"Na": 0.89, "Pu": 1.96, "V": 1.37, "Br": -0.7}, "mean_basin_volumes_Å3": {"Na": 10.3, "Pu": 21.5, "V": 12.5, "Br": 39.3}}, "ground_state": {"method": "r²SCAN+U", "program": "our DFT code", "energy_above_hull_meV_per_atom": 17, "magnetic_order": "antiferromagnetic"}, "notes_on_the_results": {"notes": ["The remaining notes are on the crystal's structure and ground state.", "The ground state's moments on plutonium are the spins alone, without the orbital moments that spin–orbit coupling brings. The real moments on plutonium, and their order, may be quite different, or they may vanish.", "An order of the f orbitals strains the crystal by up to 0.3%, which is averaged out in the structure that is given.", "The ground state's band edges weren't searched for again with spin–orbit coupling, so its gap with that may be too wide."]}, "run_times": {"this_property": ["Our DFT code, r²SCAN+U single point with Bader charges (36 atoms, 48 k-points, spin-polarised): 5.0 min on 16 vCPUs (Intel Xeon)."]}}